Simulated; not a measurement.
{"formula": "Nb2RhSe6", "space_group": "C2/m", "property": "one free layer's structure and bands, and the energy to peel it off the crystal", "method": {"name": "r²SCAN+rVV10", "program": "dft", "known_error": "In our tests its exfoliation energies lay within the wide scatter of measurements for three crystals and 35% under the one measurement for a fourth, and of gapless layers only graphene has been compared, whose work function it put 0.3 eV too low."}, "notes": ["The layer's values leave out spin–orbit coupling.", "The shortest contact between the crystal's layers is Se–Se.", "The layer was relaxed with about 14 Å of vacuum between its images, keeping its symmetry, and wasn't tested for distortions or unstable vibrations. Its cell is converged to about 0.3% by its stress, with any steps made between relaxations in fixed cells.", "The space group and the ground state are the bulk crystal's, as are the sizes of the errors in the later notes, though their warnings about the method hold for the layer too."], "structure": {"free_layer": {"layer_group_in_its_standard_setting": "c2/m11", "cell": {"a": 3.328, "b": 9.564, "gamma": 100.02}, "columns": ["element", "x", "y", "height_Å"], "atoms": [["Rh", 0.0, 0.0, 0.0], ["Nb", 0.353, 0.706, -0.438], ["Nb", 0.647, 0.294, 0.438], ["Se", 0.9226, 0.8451, -1.947], ["Se", 0.1049, 0.2098, -1.417], ["Se", 0.7572, 0.5144, -1.357], ["Se", 0.2428, 0.4856, 1.357], ["Se", 0.8951, 0.7902, 1.417], ["Se", 0.0774, 0.1549, 1.947]], "relaxed_in": "r²SCAN+rVV10"}, "bulk_crystal": {"cell": {"a": 12.699, "b": 3.324, "c": 10.468, "beta": 117.01}, "sites": [["Rh", "2a", 0, 0, 0], ["Nb", "4i", 0.3228, 0, 0.7129], ["Se", "4i", 0.0035, 0, 0.2348], ["Se", "4i", 0.2145, 0, 0.1218], ["Se", "4i", 0.3393, 0, 0.4604]], "relaxed_in": "r²SCAN+rVV10", "starting_structure": "a calculated one from the Alexandria database"}}, "values": {"exfoliation_energy_meV_per_Å2": 23.5, "exfoliation_energy_meV_per_atom": 82, "layer_band_gap_eV": 0.0, "layer_states_at_fermi_level_per_eV_per_atom": 0.28, "layer_work_function_eV": 5.58, "layer_magnetic_order": "none", "layer_thickness_between_outermost_nuclei_Å": 3.89, "layer_strain_when_freed_percent": {"least": -0.5, "greatest": 0.1}, "layer_spacing_in_the_crystal_Å": 6.26, "shortest_contact_between_layers_Å": 3.49}, "ground_state": {"method": "r²SCAN+rVV10", "program": "dft", "energy_above_hull_meV_per_atom": 75, "magnetic_order": "none"}, "run_times": {"this_property": ["r²SCAN+rVV10 single point, 15 runs (9 atoms): from 11 s (102 k-points, cell with vacuum) to 59 s (1,122 k-points) on 16 vCPUs, summing to 7.9 min.", "r²SCAN+rVV10 relaxation in a fixed cell, 4 runs (9 atoms, 102 k-points, cell with vacuum): from 17 s (4 steps) to 21 s (5 steps) on 16 vCPUs (AMD EPYC), summing to 77 s.", "r²SCAN+rVV10 single point with band energies (9 atoms, 102 k-points, bands at 114 k-points, cell with vacuum): 29 s on 16 vCPUs (AMD EPYC).", "Together these used 2.6 vCPU-hours."]}}